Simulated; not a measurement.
{"formula": "NaZr2(AsO4)3", "space_group": "R-3c", "property": "band gap", "method": {"name": "HSE06, without phonons or spin–orbit coupling, but for the values that name the coupling", "program": "dft"}, "structure": {"cell": {"a": 9.212, "c": 23.024}, "sites": [["Na", "6b", 0, 0, 0], ["Zr", "12c", 0, 0, 0.1426], ["As", "18e", 0.2913, 0, 0.25], ["O", "36f", 0.0092, 0.1915, 0.1904], ["O", "36f", 0.0225, 0.1843, 0.917]], "relaxed_in": "r²SCAN", "starting_structure": "a measured one from the Crystallography Open Database"}, "values": {"band_gap_eV": 5.98, "gap_type": "direct", "valence_top_at": "Γ", "conduction_bottom_at": "Γ", "least_direct_gap_eV": 5.98, "band_gap_with_spin_orbit_eV": 5.98}, "ground_state": {"method": "r²SCAN", "program": "dft", "energy_above_hull_meV_per_atom": 0, "band_gap_eV": 4.73, "magnetic_order": "none"}, "notes_on_the_results": {"notes": ["Spin–orbit coupling doesn't change the gap in r²SCAN on this structure, and so is taken not to change HSE06's."], "on_the_method": {"known_error": "In our tests on crystals other than halides to which it gave 4 to 6 eV, HSE06 missed 14 measured band gaps by 0.4 eV on average, nearly always too narrow, and 28 edges of absorption by as much, either way."}}, "run_times": {"this_property": ["HSE06 single point (36 atoms, 2×2×2 k-mesh): 19 s on 16 vCPUs (AMD EPYC).", "r²SCAN+SOC single point with band energies (36 atoms, 16 k-points, with a search for the band edges over many further k-points): 24 s on 16 vCPUs (AMD EPYC).", "Together these used 11 vCPU-minutes.", "Of these, the runs added for a study of the band edges with spin–orbit coupling (methods run: r²SCAN+SOC) used 6.4 vCPU-minutes.", "A calculation may also rest on runs that weren't added for it."]}}